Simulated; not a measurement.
{"formula": "Zn4InGaO7", "space_group": "P6_3/mmc", "property": "pair of antisites", "of": {"defect": "Ga and Zn on each other's sites", "charge": 0}, "method": {"name": "r²SCAN supercell, relaxed in a fixed cell", "program": "dft", "known_error": "It wasn't checked against measurement; in seven tests a larger cell changed it by up to 0.34 eV, and may change it by more where the two atoms aren't neighbours or leave their sites."}, "notes": ["Two nearby atoms of unlike elements, from among Ga, In and Zn, were exchanged in a supercell of 182 atoms that repeats every 8.7 Å, and all atoms were relaxed in the fixed cell.", "Only the neutral defect was calculated, though in a crystal with a gap a charged one may cost less.", "An element's sites are numbered in the order in which the structure lists them.", "The remaining notes are on the crystal's structure and ground state.", "The gap of an oxide of Zn, Cd, In or tetravalent Sn in r²SCAN is often half the real one."], "values": {"energy_to_exchange_two_nearby_atoms_eV": -0.22}, "structure": {"cell": {"a": 3.279, "c": 32.833}, "sites": [["Zn", "4e", 0, 0, 0.1713], ["Zn", "4f", "1/3", "2/3", 0.0928], ["In", "2a", 0, 0, 0], ["Ga", "2c", "1/3", "2/3", 0.25], ["O", "2b", 0, 0, 0.25], ["O", "4e", 0, 0, 0.1114], ["O", "4f", "1/3", "2/3", 0.0331], ["O", "4f", "1/3", "2/3", 0.19]], "relaxed_in": "r²SCAN", "starting_structure": "a calculated one from the Materials Project"}, "ground_state": {"method": "r²SCAN", "program": "dft", "energy_above_hull_meV_per_atom": 13, "magnetic_order": "none"}, "notes_on_the_results": {"notes": ["The cheapest pair is Ga–Zn1 (3.20 Å), whose exchange takes −0.22 eV. Since that is below zero, the crystal is lower with some atoms exchanged than in this order.", "The mean distance to the atoms that were nearest to each site goes from 1.92 to 2.03 Å with Zn on Ga's site (5 O, which end at 1.96 to 2.20 Å) and from 1.98 to 1.88 Å with Ga on Zn1's site (4 O).", "The crystal's gap in r²SCAN is 1.54 eV, and the swap leaves no level deep in it, and no free electrons or holes.", "A learned potential (PET-OMat) gave DFT its first guesses, and found no other low minimum by pushing the atoms around this pair, leaving aside any in which it goes back. Also relaxed: Ga–Zn2 (5.16 Å), 0.23 eV higher. Further pairs were relaxed only with that potential, which puts In–Zn2 (3.59 Å) and In–Zn1 (5.63 Å) higher, though it can misrank them."]}, "run_times": {"this_property": ["Choice of a supercell: 1 s on 16 vCPUs (AMD EPYC).", "The learned potential PET-OMat, relaxations of a supercell with an antisite pair (182 atoms, 4 defect positions): 52 s on 16 vCPUs (Intel Xeon).", "r²SCAN relaxation in a fixed cell, 3 runs (182 atoms, 9 k-points): from 2.1 min to 3.6 min (both of those: 6 steps) on 16 vCPUs (AMD EPYC), summing to 8.8 min.", "r²SCAN single point, 6 runs: from 15 s (26 atoms, 63 k-points) to 4.1 min (182 atoms, 9 k-points, spin-polarised) on 16 vCPUs, summing to 15 min.", "Together these used 6.5 vCPU-hours.", "Its runs, timed or not, include those on the perfect crystal."]}}